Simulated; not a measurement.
{"formula": "Tl2S", "space_group": "P31m", "property": "refractive index and optical absorption", "method": {"name": "r²SCAN+rVV10 by independent particles, moved to HSE06's gap, without excitons, local fields, phonons or spin–orbit coupling", "program": "dft", "known_error": "In our tests on 54 crystals with direct gaps over 1.2 eV, it missed the refractive index measured below the gap by 3% on average, while Abbe numbers were about a quarter too high, and absorption near the edge was often only half the measured."}, "notes": ["Local fields would lower the index and the absorption most for light polarised perpendicular to its layers. In our tests on four layered semiconductors, that index less the one within the layers was 0.2 to 0.6 too high, so a large birefringence may be half the real one, and a small one many times too small or of the wrong sign. If p, d or f levels of Tl form a band edge, spin–orbit coupling mixes them, which can brighten a weak or forbidden transition, though not one that parity forbids.", "The onsets share the error of HSE06's gap. In our tests on 150 semiconductors to which it gave 1 to 4 eV, HSE06 missed the measured gap by 0.3 eV on average, and was up to about 1 eV too narrow in ionic ones.", "Coordinates of k are in the reciprocal axes of the conventional cell.", "The remaining notes are on the crystal's structure and ground state.", "Without spin–orbit coupling, a narrow gap in r²SCAN+rVV10 of a compound of Sb, Te, Hg or Tl can be too wide as well as too narrow.", "With spin–orbit coupling a gap in r²SCAN+rVV10 is usually too narrow, so it needn't be nearer the real one than the gap without."], "caution": "Some of these results are doubtful; see the notes after them.", "structure": {"cell": {"a": 7.032, "c": 6.082}, "sites": [["Tl", "3c", 0.2903, 0, 0], ["Tl", "3c", 0.6249, 0, 0.4521], ["S", "1a", 0, 0, 0.6264], ["S", "2b", "1/3", "2/3", 0.7713]], "relaxed_in": "r²SCAN+rVV10", "starting_structure": "a calculated one from the Materials Project"}, "values": {"refractive_index_at_long_wavelengths": 3.43, "electronic_permittivity": 11.8, "refractive_index_at_589_nm": 4.46, "refractive_index_at_589_nm_by_polarisation": {"across c": 4.17, "along c": 5.0}, "birefringence_at_long_wavelengths": 0.132, "birefringence_at_589_nm": 0.834, "abbe_number": null, "onset_of_direct_absorption_at_1_per_μm_eV": 1.6, "onset_above_band_gap_eV": 0.25, "onset_of_direct_absorption_at_10_per_μm_eV": 1.69, "direct_absorption_at_589_nm_per_μm": 22, "efficiency_of_an_ideal_solar_cell_0.5_μm_thick_by_direct_absorption_percent": 24.4}, "ground_state": {"method": "r²SCAN+rVV10", "program": "dft", "energy_above_hull_meV_per_atom": 0, "magnetic_order": "none"}, "notes_on_the_results": {"notes": ["Every transition is moved up by 0.24 eV, which makes the least direct gap 1.60 eV, as in HSE06. The band gap in HSE06 is 1.35 eV, and without phonons nothing is absorbed between the two.", "The transition across r²SCAN+rVV10's least direct gap, at a point near k = (0.28, −0.14, 0.1), is weak: its Kane energy 2|p|²/m is 0.86 eV, as a mean over polarisations (1.3 across c and 0.00 along c). The first transition at that point whose mean Kane energy is 1 eV or more lies 0.92 eV higher. But absorption is strong just above that gap, so the transition across the least direct gap doesn't describe the edge.", "The polarisations' onsets lie close together: their spread, from where one reaches 1 per μm to where all do, is 0.04 eV.", "Up to 9 eV, the mean ε₂, smoothed by 0.1 eV, has a peak of 18 at 3.7 eV.", "Light of 589 nm lies above the direct gap, so the index there is the real part of a complex one, which we haven't tested and which can change fast with the wavelength. The mean index doesn't rise from 656 nm to 486, where it is 4.14 and 3.98, so it has no Abbe number.", "Sunlight (AM1.5G) offers 34.7 mA/cm² above the band gap of 1.35 eV, of which a film 500 nm thick on a mirror, with no reflection at its front, absorbs 25.3 by direct transitions. With only the radiative loss of a perfect absorber with that gap, a film's efficiency would be 24.4%.", "Spin–orbit coupling, which is left out, narrows the least direct gap by 0.15 eV, and may move the onsets by as much.", "The remaining notes are on the crystal's structure and ground state.", "The crystal's relaxation began in space group R3 with 27 atoms in the primitive cell, and ended within 0.03 Å of the higher symmetry of space group P31m."]}, "run_times": {"this_property": ["HSE06 single point with band energies (9 atoms, 80 k-points, bands at 4 k-points): 50 s on 16 vCPUs (AMD EPYC).", "r²SCAN+rVV10 single point with independent-particle optics (9 atoms, 80 k-points, 95 bands, k·p interpolation between the k-points): 45 s on 4 vCPUs (AMD EPYC).", "r²SCAN+rVV10 single point with independent-particle optics (9 atoms, 80 k-points, 1 k-point for the optics, 15 empty bands): 28 s on 4 vCPUs (AMD EPYC).", "Together these used 18 vCPU-minutes."]}}